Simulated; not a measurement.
{"formula": "La4RhGe", "space_group": "C2/c", "property": "optical response and colour of a metal", "method": {"name": "r²SCAN", "program": "dft", "known_error": "In our tests on 21 metals, its reflectance near 633 nm missed the measured one by 4 percentage points in the median, but by 19 to 28 in copper, TiN and AuAl₂, and in an earlier test by 38 in VN."}, "notes": ["The spectrum is that of independent particles, without local fields or spin–orbit coupling. The free electrons' damping isn't calculated, but taken as 0.1 eV. The transitions between bands are smeared by 0.1 eV, and their lifetimes, which would smooth peaks and dips, are left out.", "A reflectance is a flat surface's at normal incidence, and the colour is that of its mirror reflection in daylight. They and ε are means over polarisations. The film is free-standing and has that mean ε, and the sunlight is AM1.5G. The sphere is far smaller than the wavelength, and a value for a range is a mean over photon energy.", "r²SCAN misplaces the f levels of La, so the transitions from or to them are unreliable.", "The lowest plasmon is taken as the first energy at which ε₁ rises through zero with an ε₂ under 2, or under 5 if that zero is sharp. The strongest peak of energy loss can lie far higher. Over 8 eV ε₁ often grazes zero, so the plasmon can be many eV wide, and another zero could have counted. Its energy hasn't been tested against measurement."], "caution": "The crystal's structure or ground state is in some doubt; see the notes after the results.", "structure": {"cell": {"a": 8.956, "b": 14.38, "c": 6.296, "beta": 119.58}, "sites": [["La", "8f", 0.1199, 0.1928, 0.0771], ["La", "8f", 0.2179, 0.4346, 0.3225], ["Rh", "4e", 0, 0.0067, 0.25], ["Ge", "4e", 0, 0.6203, 0.25]], "relaxed_in": "r²SCAN", "starting_structure": "a calculated one from the Alexandria database"}, "values": {"unscreened_plasma_energy_of_free_electrons_eV": 2.22, "least_unscreened_plasma_energy_over_polarisations_eV": 1.85, "polarisation_of_plasmon_and_onset": "in the direction in which the crystal conducts best", "lowest_plasmon_eV": 9.76, "interband_onset_eV": null, "reflectance_percent": {"450 nm": 51, "550 nm": 56, "633 nm": 55, "650 nm": 55}, "permittivity_at_633_nm": {"ε1": -0.38, "ε2": 21}, "interband_ε2": {"0.5 eV": 69, "0.75 eV": 52, "1 eV": 38, "1.25 eV": 28, "1.5 eV": 25, "2 eV": 21, "3 eV": 13, "5 eV": 7.2}, "plasmonic_quality_−ε1/ε2_at_633_nm": 0.02, "colour_CIELAB": {"L*": 79, "a*": -1, "b*": 4, "C*": 4}, "sunlight_absorbed_by_an_opaque_piece_percent": 42, "daylight_through_a_10_nm_film_percent": 23, "width_of_hyperbolic_range_eV": 0.0, "absorption_of_a_small_sphere_in_water_um2_per_um3": {"400 to 700 nm": 16, "700 to 1350 nm": 5.1}, "mean_interband_ε2_from_800_to_2500_nm": 40}, "ground_state": {"method": "r²SCAN", "program": "dft", "energy_above_hull_meV_per_atom": 78, "magnetic_order": "none", "kind_of_order_is_decided_in_this_method": false}, "notes_on_the_results": {"notes": ["The free electrons' plasma energy is 2.22 eV (2.6 along c, 2.2 perpendicular to the bc plane and 1.8 along b). The plasmon is given for light polarised in the direction in which the crystal conducts best. That polarisation's ε₁ first rises through zero at 0.39 eV, but with an ε₂ of 81 that is too damped to count as a plasmon. The lowest zero that is sharp, or has little loss, is the plasmon at 9.76 eV.", "For light polarised in the direction in which the crystal conducts best, the ε₂ of the transitions between bands is already over 1 at 0.3 eV, the lowest energy that is looked at, so no onset is given. A clear window, in which it stays under 1 just above the plasmon, is looked for only where the plasmon lies under 5 eV.", "At 633 nm, by axis, ε is −5.6 + 19i at 9° from c, 2.2 + 23i nearly perpendicular to the bc plane and 2.3 + 20i along b. Depending on the polarisation, the reflectance runs from 52 to 59%, a contrast of 8 points by the unrounded values.", "The absorption of a small sphere of it in water has no strong, clear peak between 0.5 and 5 eV, but rises to 75 μm² per μm³ by 5 eV. The sphere's plasmon needs ε₁ near −3.5 and a small ε₂.", "From 0.45 eV to 2.15 eV, ε₁ is negative for one polarisation and positive for another, and that is the widest of several such stretches. But to count as hyperbolic it has to be larger in size than ε₂ in both, and no such range is 0.05 eV wide. Within that stretch it comes nearest at 1.27 eV, where ε is −5.2 + 23i along b and 5.9 + 26i nearly perpendicular to the bc plane.", "The remaining notes are on the crystal's structure and ground state.", "The magnetic order is undecided, since the lowest states are too close to rank with confidence."]}, "run_times": {"this_property": ["r²SCAN single point with independent-particle optics (12 atoms, 175 k-points, 278 bands, k·p interpolation between the k-points): 96 s on 16 vCPUs (AMD EPYC)."]}}